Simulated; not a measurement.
{"reaction": "Zr(NEt2)(OMe)3 → Zr(NHEt)(OMe)3 + C2H4", "what": "Loss of an alkene from NEt2 in (diethylamido)trimethoxozirconium, in the gas", "ligands": {"NEt2": "diethylamido", "OMe": "methoxo", "NHEt": "ethylamido"}, "about": "Each species is calculated as one uncharged molecule in vacuum, in its lowest form found, whatever its form in a real solid, liquid or vapour. Molecules are chosen to fill series, and some have never been made.", "series": ["Loss of an alkene from NEt2 in M(NEt2)(OMe)3, in the gas", "Loss of an alkene from X in Zr(OMe)3X, in the gas", "Loss of an alkene from NEt2 in Zr(NEt2)Z3, in the gas"], "method": {"program": "The DFT code, in Gaussian basis sets, with all electrons and scalar relativity (X2C).", "structures": "Shapes, conformers and spins were searched with the learned potential OrbMol-v2. The lowest few of each spin were then relaxed in PBE0-D3(BJ), which also gave the harmonic vibrations. That used x2c-TZVPPall on C and H, and the energies' basis on other atoms.", "energies": "Single points on those structures, each with a search for lower electronic states, in x2c-TZVPPall (quadruple zeta from K on) with added diffuse functions, and with no counterpoise correction. Open shells are unrestricted, and so is a singlet where that lowers it. Each species has the spin that is lowest in ωB97M-V, which is the main method. ωB97M(2) is a double hybrid.", "CCSD(T)": "On restricted Hartree–Fock orbitals, in x2c-TZVPPall, plus MP2's change on going to x2c-QZVPPall with added diffuse functions. Hf to Hg instead have cc-pwCVTZ-PP and cc-pwCVQZ-PP, with core potentials. The valence is correlated, with any shells just under it, and the rest is frozen. It isn't extrapolated to a complete basis.", "thermal_terms": "An ideal gas at 1 bar, of rigid rotors with PBE0-D3(BJ)'s unscaled harmonic vibrations. The entropy of modes under about 100 cm⁻¹ is damped by Grimme's formula. Only one conformer counts, so entropies and free energies of floppy molecules are rough. All the methods share these terms, and the spin–orbit shift.", "charges_and_bond_orders": "Intrinsic charges and spin populations come from the DFT code's own form of intrinsic atomic orbitals, and bond orders are Wiberg–Mayer indices in similar orbitals.", "spin_orbit_coupling": "Its shift is that of self-consistent two-component PBE0, in a triple-zeta basis with spin–orbit core potentials on heavy atoms. A light degenerate radical has its first-order lowering instead, and a free F, Cl or Br atom has its hydride's shift plus that lowering (an atom's from the DFT code's built-in PBE atom)."}, "check_against_measurements": "This kind of step is unchecked, as the check had no such case. On 16 measured enthalpies of reductive elimination (of H2, CH4, SiH4 or a halogen, mostly from groups 13 and 14), ωB97M-V is off by a mean of 11 kJ/mol (3.7%), and passes the marks that were set beforehand.", "check_of_the_search": "Of 139 random reactions that were searched again, with 2.5 times the effort and other random starts, 0 of 263 species and 2 of 32 saddles came out over 4 kJ/mol lower. The largest fall in a barrier was 41 kJ/mol (13%). The reaction enthalpies moved by a mean of 0.1 kJ/mol (0.04%). That leaves out 1 whose repeat hadn't ended.", "products_less_reactants": {"enthalpy_at_298_K_kJ_per_mol": {"ωB97M-V": 78.1, "PBE0-D3(BJ)": 92.3, "r²SCAN-D4": 84.4, "ωB97M(2)": 81.8, "CCSD(T)": 77.4}, "agreement": "The 5 values agree on its sign. They span 15 kJ/mol, or 19% of ωB97M-V's.", "its_parts_kJ_per_mol": {"ωB97M-V electronic energy": 88.6, "spin–orbit shift": 0.0, "PBE0-D3(BJ) zero-point energy": -13.9, "heating to 298 K": 3.4}, "PBE0-D3(BJ)_entropy_at_298_K_J_per_mol_K": 164, "ωB97M-V_Gibbs_energy_at_1_bar_kJ_per_mol": {"298 K": 29, "500 K": -5, "700 K": -39}, "D3(BJ)_dispersion's_part_of_PBE0's_value_kJ_per_mol": 14.7}, "barrier": {"path": "One step, in the reactant's spin, in which a hydrogen moves from the alkyl group's second carbon to the ligand's donor atom, whose bond to that group breaks. No other mechanism was searched, and one may be faster.", "search": "It's the lowest found in 48 tries with the learned potential OrbMol-v2, refined in PBE0-D3(BJ). Only the potential's own saddle, which lies close by, was followed downhill to both sides.", "check_against_measurements": "This kind of step is unchecked, as the check had no such case. A check on 9 measured activation energies (of β-hydride elimination from alkyls of B, Al and Ga, and of the decay of SiH4, Si2H6 and GeH4) missed its marks, as only 5 gave a saddle in PBE0. With ωB97M-V added for such saddles, 9 of the same cases give one, and ωB97M-V is off by a mean of 10 kJ/mol (6.3%), and most on Si2H6, whose saddle lies under its products. Its changes between like molecules are 83% off, and too few are clear for a verdict.", "from_the_separate_reactants_to_the_saddle_without_tunnelling": {"enthalpy_at_298_K_kJ_per_mol": {"ωB97M-V": 274.3, "PBE0-D3(BJ)": 268.2, "r²SCAN-D4": 263.7, "ωB97M(2)": 275.2, "CCSD(T)": 273.8}, "agreement": "The 5 values agree on its sign. They span 12 kJ/mol, or 4% of ωB97M-V's.", "its_parts_kJ_per_mol": {"ωB97M-V electronic energy": 289.9, "spin–orbit shift": 0.0, "PBE0-D3(BJ) zero-point energy": -15.5, "heating to 298 K": -0.1}, "PBE0-D3(BJ)_entropy_at_298_K_J_per_mol_K": 2, "ωB97M-V_Gibbs_energy_at_1_bar_kJ_per_mol": {"298 K": 274, "500 K": 273, "700 K": 273}, "D3(BJ)_dispersion's_part_of_PBE0's_value_kJ_per_mol": -1.7}, "saddle_in_PBE0-D3(BJ)": {"imaginary_wavenumber_cm⁻¹": 911, "breaking": [{"bond": "C–H", "length_Å": 1.726, "order": 0.29}, {"bond": "N–C", "length_Å": 1.537, "order": 0.88}], "forming": [{"bond": "N–H", "length_Å": 1.144, "order": 0.57}], "moving_hydrogen's_intrinsic_charge_e": 0.27, "centre's_intrinsic_charge_e": 1.57, "atoms_Å": "Zr 0.000 0.000 0.000; C -3.416 0.780 -1.234; C -3.175 0.765 0.260; N -2.063 -0.115 0.629; C -1.970 -0.349 2.145; C -2.567 -1.714 2.280; H -2.555 1.176 -1.778; H -4.283 1.400 -1.471; H -3.612 -0.229 -1.602; H -4.068 0.394 0.779; H -2.978 1.774 0.631; H -0.911 -0.258 2.447; H -2.499 0.466 2.645; H -3.443 -1.763 2.925; H -2.478 -1.181 0.641; H -1.851 -2.489 2.553; C 0.164 0.259 -3.281; O 0.009 0.205 -1.901; H -0.809 0.385 -3.766; H 0.617 -0.663 -3.657; H 0.802 1.101 -3.566; C 1.633 2.450 1.486; O 0.870 1.489 0.834; H 1.011 3.022 2.181; H 2.074 3.146 0.767; H 2.442 1.983 2.056; C 1.094 -2.937 1.009; O 0.676 -1.696 0.537; H 1.973 -2.826 1.651; H 0.293 -3.404 1.588; H 1.352 -3.595 0.175"}}, "rates": {"method": "Transition-state theory for this one path, with no tunnelling or recrossing. It's capped where the step or its reverse would outrun the collisions of hard spheres 5 Å across. It's the forward rate alone, in the high-pressure limit, so a small molecule at a reactor's pressure can be far slower, and a surface far faster. The rates aren't checked against measurements, and an error of 10 kJ/mol changes one 8-fold at 300 °C. The methods share their entropies, whose error can be tenfold too, and isn't in the spread.", "200 °C": {"log10_of_the_rate_per_s": {"ωB97M-V": -17.2, "PBE0-D3(BJ)": -16.5, "r²SCAN-D4": -16.0, "ωB97M(2)": -17.3, "CCSD(T)": -17.1}, "spread_across_methods_in_powers_of_ten": 1.3, "in_ωB97M-V": {"set_by": "the saddle", "ΔH_kJ_per_mol": 274, "log10_of_the_prefactor_of_exp(−ΔH/RT)_per_s": 13.1}}, "300 °C": {"log10_of_the_rate_per_s": {"ωB97M-V": -11.8, "PBE0-D3(BJ)": -11.2, "r²SCAN-D4": -10.8, "ωB97M(2)": -11.9, "CCSD(T)": -11.8}, "spread_across_methods_in_powers_of_ten": 1.0, "in_ωB97M-V": {"set_by": "the saddle", "ΔH_kJ_per_mol": 275, "log10_of_the_prefactor_of_exp(−ΔH/RT)_per_s": 13.2}}, "400 °C": {"log10_of_the_rate_per_s": {"ωB97M-V": -8.0, "PBE0-D3(BJ)": -7.5, "r²SCAN-D4": -7.2, "ωB97M(2)": -8.1, "CCSD(T)": -8.0}, "spread_across_methods_in_powers_of_ten": 0.9, "in_ωB97M-V": {"set_by": "the saddle", "ΔH_kJ_per_mol": 275, "log10_of_the_prefactor_of_exp(−ΔH/RT)_per_s": 13.3}}}, "species": [{"species": "Zr(NEt2)(OMe)3", "name": "(diethylamido)trimethoxozirconium", "formula": "C7H19NO3Zr", "spin": "singlet", "starts_relaxed": {"by the learned potential": 48, "by DFT, until clearly higher": 2}, "in_PBE0-D3(BJ)": {"bonds_to_the_centre": [{"ligand": "NEt2", "count": 1, "distances_Å": {"Zr–N": 2.046}, "bond_order": 0.92, "relaxed_force_constant_N_per_m": 282, "ligand's_intrinsic_charge_e": -0.35}, {"ligand": "OMe", "count": 2, "distances_Å": {"Zr–O": 1.933}, "bond_order": 0.93, "relaxed_force_constant_N_per_m": 359, "ligand's_intrinsic_charge_e": -0.41}, {"ligand": "OMe", "count": 1, "distances_Å": {"Zr–O": 1.922}, "bond_order": 0.99, "relaxed_force_constant_N_per_m": 379, "ligand's_intrinsic_charge_e": -0.38}], "angles_degrees": {"N–Zr–O": [107, 108, 109], "O–Zr–O": [109, 111, 112]}, "centre's_charge_e": {"intrinsic": 1.54, "Bader": 2.58}, "dipole_moment_D": 0.17, "highest_filled_level_eV": -5.92, "orbital_gap_eV": 5.67, "zero_point_energy_kJ_per_mol": 687.6, "entropy_at_298_K_J_per_mol_K": 618, "strongest_harmonic_infrared_bands_[cm⁻¹,km/mol]": [[1212, 1327], [1239, 229], [2955, 140], [2998, 383], [3060, 164]], "atoms_Å": "Zr 0.000 0.000 0.000; C -2.568 2.581 1.368; C -2.397 1.534 0.277; N -1.892 0.255 0.735; C -2.836 -0.500 1.518; C -2.328 -1.880 1.876; H -3.306 2.268 2.108; H -2.902 3.531 0.946; H -1.619 2.745 1.884; H -1.706 1.943 -0.480; H -3.350 1.394 -0.257; H -3.091 0.030 2.446; H -3.781 -0.596 0.958; H -3.077 -2.425 2.452; H -2.100 -2.461 0.979; H -1.416 -1.819 2.474; C -0.333 -0.141 -3.291; O -0.104 -0.120 -1.926; H -1.404 -0.073 -3.513; H 0.046 -1.068 -3.735; H 0.170 0.699 -3.784; C 1.675 2.776 0.677; O 1.021 1.575 0.466; H 1.014 3.502 1.167; H 2.010 3.212 -0.271; H 2.554 2.636 1.315; C 1.327 -2.780 1.196; O 0.741 -1.605 0.754; H 0.600 -3.380 1.755; H 1.688 -3.380 0.355; H 2.175 -2.571 1.857"}}, {"species": "Zr(NHEt)(OMe)3", "name": "(ethylamido)trimethoxozirconium", "formula": "C5H15NO3Zr", "spin": "singlet", "starts_relaxed": {"by the learned potential": 48, "by DFT, until clearly higher": 3}, "in_PBE0-D3(BJ)": {"bonds_to_the_centre": [{"ligand": "NHEt", "count": 1, "distances_Å": {"Zr–N": 2.052}, "bond_order": 0.96, "relaxed_force_constant_N_per_m": 280, "ligand's_intrinsic_charge_e": -0.37}, {"ligand": "OMe", "count": 3, "distances_Å": {"Zr–O": 1.93}, "bond_order": 0.94, "relaxed_force_constant_N_per_m": 364, "ligand's_intrinsic_charge_e": -0.41}], "angles_degrees": {"N–Zr–O": [104, 110], "O–Zr–O": [108, 112]}, "centre's_charge_e": {"intrinsic": 1.56, "Bader": 2.59}, "dipole_moment_D": 0.1, "highest_filled_level_eV": -6.2, "orbital_gap_eV": 5.92, "zero_point_energy_kJ_per_mol": 539.5, "entropy_at_298_K_J_per_mol_K": 563, "strongest_harmonic_infrared_bands_[cm⁻¹,km/mol]": [[520, 290], [1210, 1324], [1250, 215], [2998, 310], [3062, 164]], "atoms_Å": "Zr 0.000 0.000 0.000; C -3.045 0.786 1.116; C -2.288 0.081 2.226; N -0.956 -0.284 1.793; H -3.142 0.139 0.239; H -2.527 1.700 0.812; H -4.049 1.063 1.438; H -2.859 -0.806 2.534; H -2.249 0.743 3.102; H -0.446 -0.754 2.530; C -1.808 -1.435 -2.372; O -0.986 -0.856 -1.421; H -2.079 -0.711 -3.148; H -1.308 -2.281 -2.857; H -2.733 -1.807 -1.916; C 3.035 -1.262 0.129; O 1.737 -0.790 0.250; H 3.123 -1.960 -0.711; H 3.336 -1.789 1.040; H 3.739 -0.439 -0.035; C 0.075 3.252 -0.612; O 0.115 1.885 -0.397; H 1.086 3.658 -0.726; H -0.489 3.488 -1.521; H -0.403 3.768 0.229"}}, {"species": "C2H4", "name": "ethylene", "formula": "C2H4", "smiles": "C=C", "spin": "singlet"}], "run_times": ["search over shapes, conformers and spins, with the learned potential OrbMol-v2, 3 runs (6 to 31 atoms): 14 to 366 s each on 4 vCPUs (AMD EPYC).", "PBE0-D3(BJ) relaxations and vibrations, in the DFT code, 2 runs (25 to 31 atoms): 379 to 458 s each on 16 vCPUs (AMD EPYC).", "single points in four functionals, with PBE0's charges and bond orders, in the DFT code, 3 runs (25 to 31 atoms): 142 to 226 s each on 16 vCPUs (AMD EPYC).", "PBE0-D3(BJ) relaxations and vibrations, in the DFT code (6 atoms): 10 s on 4 vCPUs (AMD EPYC).", "single points in four functionals, with PBE0's charges and bond orders, in the DFT code (6 atoms): 17 s on 4 vCPUs (AMD EPYC).", "PBE0 single points without and with spin–orbit coupling, in the DFT code, 3 runs (25 to 31 atoms): 23 to 57 s each on 8 vCPUs (AMD EPYC).", "CCSD(T) in a triple-zeta basis, and MP2 in a quadruple-zeta one, in the DFT code, 3 runs (25 to 31 atoms): 30 to 85 s each on one H200.", "PBE0 single points without and with spin–orbit coupling, in the DFT code (6 atoms): 3 s on 4 vCPUs (AMD EPYC).", "CCSD(T) in a triple-zeta basis, and MP2 in a quadruple-zeta one, in the DFT code (6 atoms): 5 s on 4 vCPUs (AMD EPYC).", "search for the saddle point, with the learned potential OrbMol-v2 (31 atoms): 1,780 s on 4 vCPUs (AMD EPYC).", "PBE0-D3(BJ) saddle search and vibrations, in the DFT code (31 atoms): 265 s on 16 vCPUs (AMD EPYC)."]}